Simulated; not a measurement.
{"material": "Al0.75Sc0.25N with Zn on 2.08% of the cation sites and Hf on 2.08% of the cation sites, stress-free", "series": ["Al0.75Sc0.25N with 1 X on cation sites and 1 Hf on cation sites, in a cell of 48 formula units, stress-free: the element X changes", "Al0.75Sc0.25N with 1 Zn on cation sites and 1 X on cation sites, in a cell of 48 formula units, stress-free: the element X changes", "Al0.75Sc0.25N with n Zn on cation sites and n Hf on cation sites, in a cell of 48 formula units, stress-free: the number n changes"], "method": "Plane-wave PAW DFT in our DFT code, with static nuclei, in a neutral periodic cell of 48 formula units, Al34Sc12HfZnN48. Structures were searched with the learned potential PET-MAD, which also proposed the steps, and relaxed on r²SCAN+rVV10's forces at the k-point (¼, ¼, ¼). Values in r²SCAN, PBEsol and LDA are each relaxed again in that functional, on its own lattice, and HSE06's are single points on the r²SCAN+rVV10 structures. Energies, gaps and charges are taken on four k-points that include Γ, after a search for lower electronic states, which also tries spin in the main method, and in the others if the gap is narrow. A gap is between the last filled and the first empty level there, a defect's included. The smooth cutoff is centred at 570 eV, or 510 eV in HSE06. The cell's size and c/a are free, and it keeps its hexagonal or cubic shape. The cations are in one fixed quasi-random arrangement. Coordinations are Hoppe's effective ones, with their weighted bond lengths. The layered structure is the wurtzite's own cell, relaxed with each column's mean buckling held at zero, so it needn't be a minimum. Rock salt and zinc blende have a quasi-random arrangement of their own. Two cells' levels are lined up by the mean electrostatic potential at their N atoms. There is no vibrational, surface or interface energy.", "known_errors": ["The checks against measurements give mean differences, for r²SCAN+rVV10 unless another method is named. Our marks were set beforehand. A value's is in brackets, and changes between compositions or stresses have to be within 50% of their size, with 80% going the right way.", "The lattice constant a, against AlScN and GaScN films: 0.8% off on 13 values (mark 1%); the changes are 31% off; 9 of 9 go the right way. This met our marks.", "The ratio c/a, against AlScN, AlBN, GaScN and ZnMgO films: 0.9% off on 20 values (mark 1.5%); the changes are 33% off; 12 of 12 go the right way. This met our marks.", "The HSE06 gap, against AlScN, AlBN, AlYN and ZnMgO films: 12% off on 13 values (mark 10%); the changes are 39% off; 7 of 8 go the right way. This missed our marks.", "The dopant's share past which rock salt is lower than wurtzite, against where it first appears in films: 33% off on 4 values (mark 25%). This missed our marks. It's 49% against 35 to 40% in AlScN, 37% against 58% in ZnMgO, and 19% against 30% in AlCrN.", "Other dopants weren't checked, nor the effects of vacancies or strain.", "VASP's r²SCAN+rVV10 differs by 1% on 7 energies (of 339 meV per formula unit on average).", "In undoped crystals, on 33 energies (of 350 meV per formula unit on average), the differences from the RPA are 3% for r²SCAN+rVV10, 5% for r²SCAN, 9% for PBEsol, 6% for LDA and 4% for HSE06.", "A doped cell's stress-free phases are searched twice, the second time harder. So a lower form may remain.", "Another quasi-random arrangement of the dopants changed 36 energies between phases by 5% on average, and 27 meV per formula unit at most."], "energy_over_the_wurtzite_phase_meV_per_formula_unit": {"layered hexagonal (held flat)": {"r²SCAN+rVV10": 110.3, "r²SCAN": 120.9, "PBEsol": 73.3, "LDA": 65.5, "HSE06": 108.1, "methods_agree_on_the_sign": "yes"}, "rock salt": {"r²SCAN+rVV10": 161.0, "r²SCAN": 206.4, "PBEsol": 80.0, "LDA": 59.9, "HSE06": 165.7, "methods_agree_on_the_sign": "yes"}, "zinc blende": {"r²SCAN+rVV10": 106.0, "r²SCAN": 105.1, "PBEsol": 98.3, "LDA": 101.5, "HSE06": 110.2, "methods_agree_on_the_sign": "yes"}}, "lowest_of_these": {"r²SCAN+rVV10": "wurtzite", "r²SCAN": "wurtzite", "PBEsol": "wurtzite", "LDA": "wurtzite", "HSE06": "wurtzite"}, "changes": {"from": "AlN with Sc on 25% of the cation sites, stress-free", "the layered hexagonal (held flat) phase's energy over the wurtzite phase's, in meV per formula unit": {"r²SCAN+rVV10": -1.3, "r²SCAN": -1.4, "PBEsol": -1.5, "LDA": -0.9, "HSE06": -1.6, "methods_agree_on_the_sign": "too close to tell"}, "the rock salt phase's energy over the wurtzite phase's, in meV per formula unit": {"r²SCAN+rVV10": 3.3, "r²SCAN": 4.0, "PBEsol": 5.5, "LDA": 6.5, "HSE06": 5.4, "methods_agree_on_the_sign": "yes"}, "the zinc blende phase's energy over the wurtzite phase's, in meV per formula unit": {"r²SCAN+rVV10": 6.2, "r²SCAN": 6.2, "PBEsol": 4.9, "LDA": 5.0, "HSE06": 6.5, "methods_agree_on_the_sign": "yes"}, "the wurtzite phase's gap, in eV": {"r²SCAN+rVV10": -0.28, "r²SCAN": -0.3, "PBEsol": -0.23, "LDA": -0.24, "HSE06": -0.24, "methods_agree_on_the_sign": "yes"}, "the wurtzite phase's last filled and first empty levels, in eV": {"HSE06": [0.32, 0.08]}}, "phases": {"wurtzite": {"search": "PET-MAD relaxed 51 starts, of which 51 kept this phase, and r²SCAN+rVV10 refined 2.", "r²SCAN+rVV10": {"a_A": 3.231, "c_A": 5.015, "c_over_a": 1.552, "mean_u": 0.391, "least_and_most_buckling_of_a_column_A": [0.34, 0.63], "volume_per_cation_site_A3": 22.68, "by_element": {"Al": {"coordination": 4.0, "bond_A": 1.901, "bader_charge_e": 2.5}, "Sc": {"coordination": 4.0, "bond_A": 2.076, "bader_charge_e": 1.89}, "Zn": {"coordination": 4.0, "bond_A": 2.036, "bader_charge_e": 1.08}, "Hf": {"coordination": 4.0, "bond_A": 2.053, "bader_charge_e": 2.35}, "N": {"coordination": 3.8, "bond_A": 1.934, "bader_charge_e": -2.31}}}, "r²SCAN": {"a_A": 3.235, "c_A": 5.028}, "PBEsol": {"a_A": 3.237, "c_A": 5.006}, "LDA": {"a_A": 3.213, "c_A": 4.957}, "gap_eV": {"r²SCAN+rVV10": 3.65, "r²SCAN": 3.67, "PBEsol": 3.2, "LDA": 3.16, "HSE06": 4.57}}, "layered hexagonal (held flat)": {"r²SCAN+rVV10": {"a_A": 3.403, "c_A": 4.28, "c_over_a": 1.258, "mean_u": 0.5, "least_and_most_buckling_of_a_column_A": [0.0, 0.0], "volume_per_cation_site_A3": 21.47, "by_element": {"Al": {"coordination": 4.5, "bond_A": 1.968, "bader_charge_e": 2.51}, "Sc": {"coordination": 4.9, "bond_A": 2.107, "bader_charge_e": 1.88}, "Zn": {"coordination": 4.4, "bond_A": 2.061, "bader_charge_e": 1.13}, "Hf": {"coordination": 4.9, "bond_A": 2.077, "bader_charge_e": 2.37}, "N": {"coordination": 4.5, "bond_A": 2.0, "bader_charge_e": -2.32}}}, "r²SCAN": {"a_A": 3.408, "c_A": 4.287}, "PBEsol": {"a_A": 3.41, "c_A": 4.271}, "LDA": {"a_A": 3.383, "c_A": 4.231}, "gap_eV": {"r²SCAN+rVV10": 2.24, "r²SCAN": 2.26, "PBEsol": 1.82, "LDA": 1.77, "HSE06": 3.09}, "last_filled_and_first_empty_levels'_shifts_from_the_wurtzite_phase_eV": {"HSE06": [1.04, -0.45]}}, "rock salt": {"search": "PET-MAD relaxed 51 starts, of which 51 kept this phase, and r²SCAN+rVV10 refined 2.", "r²SCAN+rVV10": {"a_A": 4.19, "volume_per_cation_site_A3": 18.39, "by_element": {"Al": {"coordination": 5.9, "bond_A": 2.061, "bader_charge_e": 2.53}, "Sc": {"coordination": 5.9, "bond_A": 2.156, "bader_charge_e": 1.9}, "Zn": {"coordination": 5.7, "bond_A": 2.153, "bader_charge_e": 1.17}, "Hf": {"coordination": 5.9, "bond_A": 2.13, "bader_charge_e": 2.42}, "N": {"coordination": 5.8, "bond_A": 2.084, "bader_charge_e": -2.34}}}, "r²SCAN": {"a_A": 4.196}, "PBEsol": {"a_A": 4.191}, "LDA": {"a_A": 4.156}, "gap_eV": {"r²SCAN+rVV10": 1.88, "r²SCAN": 1.9, "PBEsol": 1.43, "LDA": 1.35, "HSE06": 2.76}, "last_filled_and_first_empty_levels'_shifts_from_the_wurtzite_phase_eV": {"HSE06": [0.88, -0.94]}}, "zinc blende": {"search": "PET-MAD relaxed 51 starts, of which 51 kept this phase, and r²SCAN+rVV10 refined 2.", "r²SCAN+rVV10": {"a_A": 4.506, "volume_per_cation_site_A3": 22.87, "by_element": {"Al": {"coordination": 4.0, "bond_A": 1.907, "bader_charge_e": 2.48}, "Sc": {"coordination": 4.0, "bond_A": 2.067, "bader_charge_e": 1.87}, "Zn": {"coordination": 4.0, "bond_A": 2.036, "bader_charge_e": 1.04}, "Hf": {"coordination": 4.0, "bond_A": 2.039, "bader_charge_e": 2.3}, "N": {"coordination": 3.8, "bond_A": 1.939, "bader_charge_e": -2.3}}}, "r²SCAN": {"a_A": 4.512}, "PBEsol": {"a_A": 4.509}, "LDA": {"a_A": 4.472}, "gap_eV": {"r²SCAN+rVV10": 2.79, "r²SCAN": 2.82, "PBEsol": 2.36, "LDA": 2.36, "HSE06": 3.54}, "last_filled_and_first_empty_levels'_shifts_from_the_wurtzite_phase_eV": {"HSE06": [0.08, -0.96]}}}, "r²SCAN+rVV10_structure_of_the_wurtzite_phase": {"cell_A": [[9.694, 0.0, 0.0], [0.0, 11.194, 0.0], [0.0, 0.0, 10.029]], "fractional_positions": {"Al": "0.9986 0.0031 0.0014; 0.1616 0.2513 0.0026; 0.0002 0.1630 0.2508; 0.1620 0.4104 0.2478; 0.9943 0.0003 0.5019; 0.1531 0.2538 0.5009; 0.9973 0.1625 0.7532; 0.1626 0.4154 0.7546; 0.0010 0.4992 0.0015; 0.1571 0.9203 0.2570; 0.0001 0.5027 0.5016; 0.1560 0.7536 0.5064; 0.9932 0.6698 0.7478; 0.1604 0.9203 0.7483; 0.3306 0.1736 0.2625; 0.5038 0.4100 0.2559; 0.5098 0.2490 0.4991; 0.3325 0.4962 0.0088; 0.5010 0.7485 0.9986; 0.5070 0.9212 0.2574; 0.5097 0.7519 0.5050; 0.5028 0.9139 0.7466; 0.8363 0.2458 0.0042; 0.6689 0.1613 0.2573; 0.6739 0.9965 0.5037; 0.8345 0.2427 0.5003; 0.6727 0.1583 0.7480; 0.6647 0.5032 0.0017; 0.8372 0.7495 0.9995; 0.8374 0.9198 0.2534; 0.6721 0.5050 0.5017; 0.8353 0.7509 0.5032; 0.6733 0.6765 0.7552; 0.8398 0.9154 0.7486", "Sc": "0.1554 0.7513 0.9921; 0.3300 0.0001 0.0070; 0.5032 0.2524 0.0019; 0.3327 0.9958 0.4827; 0.3280 0.1661 0.7343; 0.5003 0.4182 0.7426; 0.3302 0.6734 0.2443; 0.3279 0.4964 0.4836; 0.3326 0.6685 0.7413; 0.6732 0.9934 0.9944; 0.8371 0.4138 0.2507; 0.6709 0.6727 0.2418", "Zn": "0.0004 0.6696 0.2542", "Hf": "0.8373 0.4135 0.7424", "N": "0.9994 0.0035 0.1924; 0.1643 0.2460 0.1943; 0.9974 0.1633 0.4410; 0.1452 0.4105 0.4354; 0.9988 0.0031 0.6910; 0.1434 0.2575 0.6900; 0.9986 0.1684 0.9439; 0.1656 0.4161 0.9453; 0.0114 0.4968 0.1856; 0.1640 0.7670 0.1929; 0.9976 0.6651 0.4585; 0.1463 0.9123 0.4444; 0.0097 0.5065 0.6933; 0.1503 0.7583 0.7003; 0.9821 0.6542 0.9345; 0.1550 0.9283 0.9353; 0.3325 0.0053 0.2272; 0.5020 0.2446 0.2117; 0.3297 0.1855 0.4562; 0.5190 0.4127 0.4481; 0.3329 0.9851 0.6934; 0.5176 0.2416 0.6890; 0.3223 0.1747 0.9425; 0.4999 0.4287 0.9480; 0.3339 0.4832 0.2050; 0.5000 0.7682 0.1853; 0.3326 0.6835 0.4614; 0.5196 0.9107 0.4447; 0.3181 0.4907 0.6882; 0.5162 0.7541 0.6928; 0.3405 0.6583 0.9568; 0.4974 0.9056 0.9339; 0.6692 0.0013 0.2027; 0.8331 0.2356 0.1930; 0.6709 0.1615 0.4469; 0.8344 0.4138 0.4674; 0.6711 0.9956 0.6972; 0.8343 0.2351 0.6891; 0.6804 0.1698 0.9351; 0.8324 0.4132 0.9512; 0.6565 0.4931 0.1884; 0.8392 0.7656 0.1846; 0.6710 0.6667 0.4501; 0.8351 0.9157 0.4454; 0.6738 0.5166 0.6923; 0.8337 0.7538 0.6934; 0.6692 0.6681 0.9484; 0.8509 0.9092 0.9360"}}, "run_times": ["one phase's search with PET-MAD, and its r²SCAN+rVV10 relaxations in our DFT code, 6 runs (96 atoms): 101 to 286 s each on 8 vCPUs (AMD EPYC 9755, Intel Xeon).", "one route's r²SCAN+rVV10 relaxations and elastic bands in our DFT code, with starts and steps from PET-MAD (96 atoms): 651 s on 8 vCPUs (AMD EPYC 9755).", "r²SCAN+rVV10 single points in our DFT code, with a search for lower electronic states and Bader charges (96 atoms): 808 s on 8 vCPUs (AMD EPYC 9755).", "the phases, bands and saddle relaxed again in r²SCAN, in our DFT code, with steps from PET-MAD (96 atoms): 451 s on 8 vCPUs (AMD EPYC 9755).", "r²SCAN single points in our DFT code, with a search for lower electronic states (96 atoms): 343 s on 8 vCPUs (AMD EPYC 9755).", "the phases, bands and saddle relaxed again in PBEsol, in our DFT code, with steps from PET-MAD (96 atoms): 348 s on 8 vCPUs (AMD EPYC 9755).", "PBEsol single points in our DFT code, with a search for lower electronic states (96 atoms): 72 s on 8 vCPUs (AMD EPYC 9755).", "the phases, bands and saddle relaxed again in LDA, in our DFT code, with steps from PET-MAD (96 atoms): 327 s on 8 vCPUs (AMD EPYC 9755).", "LDA single points in our DFT code, with a search for lower electronic states (96 atoms): 71 s on 8 vCPUs (AMD EPYC 9755).", "HSE06 single points in our DFT code, with a search for lower electronic states (96 atoms): 40 s on one H100."]}